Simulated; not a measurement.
{"formula": "Cr3Se4", "space_group": "P-3m1", "property": "electric field gradients and quadrupole couplings", "method": {"name": "r²SCAN+rVV10", "program": "dft", "known_error": "In our tests on 74 crystals, none a known magnet or with a U, 83 quadrupole couplings lay typically 10% from the measured ones, but small ones can be far off, and in four salts with nearly degenerate d orbitals Fe's Mössbauer splittings were mostly 1.6 to 3 times too large."}, "notes": ["The gradients are for atoms at rest. Vzz is the tensor's principal value of largest size. A coupling is the size of eQVzz/h, for the isotope's tabulated quadrupole moment Q (Stone, IAEA, INDC(NDS)-0833, 2021). A site's number counts its element's sites in the structure's order.", "The gradients are those of the magnetic state, whose order, uneven filling of the orbitals or slight distortion can give a site a gradient or an asymmetry that the structure's symmetry forbids. Where it makes a site's atoms differ, the largest is given. An NQR line leaves out the hyperfine field of that order, which would split it.", "The remaining notes are on the crystal's structure and ground state.", "Without a U, r²SCAN+rVV10 can turn an insulating sulfide or selenide with moments into a metal, as r²SCAN did GaV₄S₈ in our tests, though most such metals had no gap in HSE06 either.", "r²SCAN+rVV10 can give a metal moments that are too large, or that the real one lacks, and can choose the wrong order.", "r²SCAN's large moments on Cr made several metals' volumes over 5% too large in our tests."], "caution": "Some of these results are doubtful; see the notes after them.", "values": {"sites": {"Cr1": {"Vzz_1e21_V_per_m2": -0.8, "asymmetry": 0.0, "Vzz_axis": "along c", "isotope": "53Cr", "quadrupole_coupling_size_MHz": 2.9, "highest_NQR_line_MHz": 1.45}, "Cr2": {"Vzz_1e21_V_per_m2": 0.65, "asymmetry": 0.0, "Vzz_axis": "along c", "isotope": "53Cr", "quadrupole_coupling_size_MHz": 2.36, "highest_NQR_line_MHz": 1.18}, "Se1": {"Vzz_1e21_V_per_m2": 1.92, "asymmetry": 0.0}, "Se2": {"Vzz_1e21_V_per_m2": -4.76, "asymmetry": 0.0}}}, "structure": {"cell": {"a": 3.664, "c": 11.931}, "sites": [["Cr", "1a", 0, 0, 0], ["Cr", "2c", 0, 0, 0.2666], ["Se", "2d", "1/3", "2/3", 0.1295], ["Se", "2d", "1/3", "2/3", 0.626]], "relaxed_in": "r²SCAN+rVV10", "starting_structure": "a calculated one from the Alexandria database"}, "ground_state": {"method": "r²SCAN+rVV10", "program": "dft", "energy_above_hull_meV_per_atom": 67, "magnetic_order": "ferromagnetic"}, "notes_on_the_results": {"notes": ["By Löwdin's projections, Cr1's d orbitals hold 4.83 electrons, and dxy + dx²−y² − (dxz + dyz)/2 − dz² is −0.01, with z along the axis of Vzz; Cr2's d orbitals hold 4.78 electrons, and dxy + dx²−y² − (dxz + dyz)/2 − dz² is +0.01, with z along the axis of Vzz. These counts move charge from anions to cations, so they compare only between sites with like neighbours, and to about 0.03 electron. A positive imbalance makes Vzz more positive, but uneven p orbitals, which aren't counted, often outweigh it.", "At Se1 and Se2, a coarser mesh of k-points may change the gradient by up to a quarter, or by 0.04 × 10²¹ V/m² where it is small.", "The remaining notes are on the crystal's structure and ground state.", "The crystal lies 67 meV per atom above another structure of this formula, one from the Materials Project in space group C2/m.", "The Cr ions lie on a symmetry axis and, by a rough count from the net moment, may have their d level partly filled, and no run started from a Jahn–Teller distortion that alternates from ion to ion. So r²SCAN+rVV10 could have missed a gap that needs such a distortion, or an order of the orbitals or charges."]}, "run_times": {"this_property": ["r²SCAN+rVV10 single point with electric field gradients, 2 runs (7 atoms, spin-polarised): 48 s (1,734 k-points) and 58 s (3,388 k-points) on 16 vCPUs (Intel Xeon).", "r²SCAN+rVV10 single point (7 atoms, 882 k-points, spin-polarised): 36 s on 16 vCPUs (Intel Xeon).", "Together these used 38 vCPU-minutes."]}}